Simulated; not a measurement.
{"formula": "Na", "space_group": "Im-3m", "property": "the elastic constants, and the bulk, shear and Young's moduli", "method": {"name": "small strains, starting from the crystal as relaxed in optB86b-vdW", "program": "VASP 6.6.1", "run_in": "optB86b-vdW", "as_run": ["VASP strained the relaxed crystal, in optB86b-vdW."], "in_general": "The cell is strained slightly along each independent direction, its atoms are relaxed, and the elastic constants are read from the stresses, in the ground state's own method and magnetic order. The moduli are Hill's means for a dense polycrystal at 0 K. They say how a perfect crystal gives at first, and nothing of when it yields or breaks. Our DFT code, VASP or ABINIT gives the forces and stresses, and our own scripts fit the constants to them. Outside our DFT code they also relax the atoms, and they correct VASP's stress for its cutoff."}, "notes": ["VASP strained the relaxed crystal, in optB86b-vdW."], "caution": "Some of these results are doubtful; see the notes after them.", "values": {"bulk_modulus_in_GPa": 7.7, "shear_modulus_in_GPa": 2.8, "Young's_modulus_in_GPa": 7.5}, "structure": {"cell": {"a": 4.182}, "sites": [["Na", "2a", 0, 0, 0]], "relaxed_in": "optB86b-vdW", "starting_structure": "a measured one from the Crystallography Open Database"}, "notes_on_the_results": {"notes": ["Elastic constants in GPa (atoms relaxed under strains of about 2%): C₁₁ = 8.6, C₁₂ = 7.2, C₄₄ = 6.3.", "A polycrystal, by Hill's mean: bulk modulus 7.7 GPa, shear modulus 2.8 GPa, Young's modulus 7.5 GPa, Poisson's ratio 0.34. The crystal is so anisotropic that the mean is only a rough guide, since Reuss's and Voigt's bounds put the shear modulus between 1.5 and 4.1 GPa."]}, "run_times": {"this_calculation": ["The learned potential PET-OMat, finite-difference Hessian to precondition DFT's relaxation, 2 runs (1 atom): 1 s each on 4 vCPUs.", "VASP, optB86b-vdW relaxation in a fixed cell for the elastic constants, 2 runs (1 atom, 23×23×23 k-mesh, 1 step): 2.7 to 3.0 min each on 4 vCPUs (Intel Xeon).", "Together these used 23 vCPU-minutes."]}}